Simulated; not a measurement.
{"formula": "Ag2Zn(CO3)2", "space_group": "C2/m", "property": "spin–orbit splittings at the band edges", "method": {"name": "r²SCAN with spin–orbit coupling", "program": "dft", "known_error": "In our tests on 11 semiconductors with no atom heavier than tellurium, r²SCAN's split-off energies were typically 5% under the measured ones (in Carrier and Wei, arXiv:cond-mat/0403409), while its gaps are usually too narrow, and its spin splittings have had only one test against measurement (Sakano et al., arXiv:1205.3005)."}, "notes": ["The bands, and so the gap, were made self-consistent with spin–orbit coupling, with no atom moved.", "The crystal has an inversion, which with time reversal keeps every level twofold, so no band's spins are split.", "Coordinates of k are in the reciprocal axes of the conventional cell.", "The remaining notes are on the crystal's structure and ground state.", "r²SCAN puts Cu's and Ag's filled d levels too high, so such a compound's gap is typically 0.8 to 1.5 eV too narrow, and can close."], "structure": {"cell": {"a": 8.731, "b": 5.04, "c": 6.39, "beta": 119.42}, "sites": [["Ag", "4i", 0.1896, 0, 0.6374], ["Zn", "2a", 0, 0, 0], ["C", "4i", 0.4354, 0, 0.2215], ["O", "4i", 0.2798, 0, 0.1867], ["O", "8j", 0.0205, 0.2801, 0.2477]], "relaxed_in": "r²SCAN", "starting_structure": "a calculated one from the Alexandria database"}, "values": {"r²SCAN_gap_without_the_coupling_eV": 1.83, "r²SCAN_gap_with_the_coupling_eV": 1.81, "valence_top_at": "zone-boundary point k = (1, 0, −0.5)", "conduction_bottom_at": "Γ", "valence_spin_splitting_meV": 0, "valence_spin_splitting_coefficient_α_eV_Å": 0, "conduction_spin_splitting_meV": 0, "conduction_spin_splitting_coefficient_α_eV_Å": 0}, "ground_state": {"method": "r²SCAN", "program": "dft", "energy_above_hull_meV_per_atom": 73, "magnetic_order": "none"}, "notes_on_the_results": {"notes": ["Without the coupling, neither edge is a threefold level that lies clear of the other bands, so no split-off energy is given."]}, "run_times": {"this_property": ["r²SCAN+SOC single point with band energies (11 atoms, 72 k-points, with a search for the band edges over many further k-points): 10 s on 16 vCPUs (AMD EPYC)."]}}